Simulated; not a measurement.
{"material": "Hf on 6H-SiC(000-1)", "family": "contacts to silicon carbide", "design": {"semiconductor": "6H-SiC", "face": "(000-1)", "contact": "Hf"}, "name": "Hf on 6H-SiC(000-1)", "semiconductor": "6H-SiC", "semiconductor_face": "(000-1)", "contact": "Hf", "contact_structure": "hcp", "contact_space_group": "P6_3/mmc", "spin": "none, so any magnetic order is left out", "terminating_element": null, "segregated_element": null, "method": "Periodic cells of alternating semiconductor and contact, each with two interfaces and its own orientation of the contact, which takes the strain. The learned potential PET-MAD chose each cell's endings and arrangement. Our DFT code then relaxed all but the semiconductor's middle in r²SCAN (PAW, 480 eV). A barrier joins r²SCAN's Fermi level to the bulk's HSE06 band edges through the electrostatic potential in that middle, with spin–orbit coupling in the valence edge. It is the named face's, and the interface energy is the mean of that face's and the opposite one's. The interface energy is against the bulk semiconductor and the strained contact, whose strain energy is the learned potential's, at the chemical potentials given, which are in the middle of any range that is left free, and against the pure element for any added atoms. That with no reservoir has each cell at the potentials that favour it least, of those that the two crystals allow. A relaxation has settled once its forces are under 0.12 eV/Å and the next step promises under 0.03 eV, or once they are under 0.35 eV/Å and two steps have gained under 0.03 eV.", "check_against_measurements": {"summary": "This method failed its comparison with measurements on such contacts. Against 8 published barriers of cleanly laid or reacted contacts on bare 6H-SiC, it was 0.39 eV off (root mean square), and 0.18 eV too high on average. Seven more, on oxygen-covered 3C-SiC, were 0.71 eV too low. Over all 15, the difference between two contacts was 0.51 eV off, which is worse than the 0.41 eV of predicting none, and had the right sign in only 12 of 23 pairs that differ by 0.2 eV or more. Most compounds, and interface energies, are unchecked. The calculated gaps are 0.11 to 0.14 eV under the measured ones in Hara's thesis (Kyoto University). So these values are this method's, and aren't known to be a real contact's.", "properties": {}}, "notes": ["on this polar face the barrier is rough, as the potential's slope in the semiconductor's middle is followed in a straight line to the face", "every interface is clean and at 0 K; the search lets the outer 3 to 4 Å of each crystal mix, which for a reactive metal can take up most or all of the contact, as that may be only 11 Å thick", "the search is short and can miss the lowest arrangement, and the barriers have no image lowering or band bending", "the k-mesh is shifted to leave out the zone's centre, so states at a band's very edge aren't sampled; a negative barrier means that the Fermi level lies in the band, and its size is rough", "VASP supplied the band edges' small steps from the k-mesh to the true extrema, and the spin–orbit shift", "the search could add or remove outer atoms, so the element that meets the contact needn't be the one that usually ends this face"], "caution": "Some of these results are doubtful; see the notes after them.", "electron_barrier_eV": 0.47, "hole_barrier_eV": 2.44, "hse06_band_gap_eV": 2.91, "interface_energy_J_per_m2": -0.83, "interface_energy_with_no_reservoir_J_per_m2": -0.66, "values_are": "means over the cells", "cells_without_a_result": 0, "barrier_standard_error_eV": 0.27, "barrier_standard_error_is": "from the 0.27 eV by which such a contact's cells usually scatter", "chemical_potentials_against_the_elements_eV": {"Si": -0.36, "C": -0.36, "Hf": 0.0}, "cells": [{"contact_face": "(10-10)", "contact_strains_percent": [5.7, -3.8], "area_angstrom2": 32.8, "formula": "C35Hf19Si33", "electron_barrier_eV": 0.47, "hole_barrier_eV": 2.44, "interface_energy_J_per_m2": -0.83, "rough_electron_barrier_at_the_opposite_face_eV": 0.84, "k_mesh": [6, 6, 1], "largest_force_eV_per_angstrom": 0.1, "relaxation_settled": true, "thickest_mixed_layer_angstrom": 1.4, "contact_atoms": 19, "contact_atoms_over_3.6_angstrom_from_the_semiconductors": 5, "structure_from_the_learned_potential": {"lattice_angstrom": [[6.153, 0.0, 0.0], [3.077, 5.329, 0.0], [2.993, 1.712, 32.778]], "species": ["Hf", "Hf", "Hf", "Hf", "C", "C", "Hf", "Hf", "Si", "Hf", "Si", "Si", "Si", "C", "C", "C", "C", "Si", "Si", "Si", "Si", "Si", "C", "C", "C", "C", "Si", "Si", "Si", "Si", "C", "C", "C", "C", "Si", "Si", "Si", "Si", "C", "C", "C", "C", "Si", "Si", "Si", "Si", "C", "C", "C", "C", "Si", "Si", "Si", "Si", "C", "C", "C", "C", "Si", "Si", "Si", "Si", "C", "C", "C", "C", "Si", "Si", "Si", "Si", "C", "C", "C", "C", "Hf", "Hf", "Hf", "Hf", "C", "Hf", "Hf", "Hf", "Hf", "Hf", "Hf", "Hf", "Hf"], "cartesian_positions_angstrom": [[3.161, 1.826, -12.84], [7.792, 4.499, -12.718], [6.245, 1.842, -12.72], [4.725, 4.494, -12.732], [1.684, 0.972, -11.448], [6.247, 3.606, -11.388], [3.067, 0.028, -10.011], [1.553, 2.643, -10.011], [0.176, 0.087, -10.464], [4.643, 2.689, -10.014], [4.642, 0.882, -7.884], [3.084, 3.584, -7.887], [1.512, 0.874, -7.866], [4.614, 2.666, -7.261], [3.083, 0.005, -7.264], [1.545, 2.67, -7.265], [9.227, 5.33, -7.216], [6.151, 3.552, -7.852], [0.0, 0.0, -5.335], [1.544, 2.666, -5.354], [6.157, 5.333, -5.354], [4.616, 2.666, -5.356], [4.614, 0.892, -4.725], [6.156, 3.554, -4.735], [1.542, 0.89, -4.727], [3.079, 3.55, -4.725], [4.615, 0.888, -2.831], [6.153, 3.553, -2.831], [1.538, 0.888, -2.831], [3.077, 3.553, -2.831], [3.077, 1.776, -2.204], [4.615, 4.441, -2.204], [6.153, 1.776, -2.204], [7.692, 4.441, -2.204], [3.077, 1.776, -0.317], [4.615, 4.441, -0.317], [6.153, 1.776, -0.317], [7.692, 4.441, -0.317], [0.0, 0.0, 0.307], [1.538, 2.664, 0.307], [6.153, 5.329, 0.307], [4.615, 2.664, 0.307], [0.0, 0.0, 2.2], [1.538, 2.664, 2.2], [6.153, 5.329, 2.2], [4.615, 2.664, 2.2], [3.077, 1.776, 2.831], [4.615, 4.441, 2.831], [6.153, 1.776, 2.831], [7.692, 4.441, 2.831], [3.077, 1.775, 4.713], [4.615, 4.439, 4.714], [6.154, 1.774, 4.713], [7.692, 4.439, 4.713], [4.615, 0.886, 5.349], [6.154, 3.55, 5.35], [1.539, 0.886, 5.351], [3.076, 3.55, 5.351], [4.615, 0.885, 7.221], [3.077, 3.55, 7.222], [6.152, 3.55, 7.222], [1.538, 0.885, 7.222], [3.077, -0.003, 7.854], [4.615, 2.661, 7.855], [6.153, -0.003, 7.855], [1.538, 2.661, 7.861], [3.076, -0.002, 9.736], [9.233, 5.326, 9.736], [4.616, 2.665, 9.736], [1.539, 2.663, 9.741], [1.539, 0.879, 10.394], [6.149, 3.554, 10.395], [4.615, 0.887, 10.385], [3.083, 3.554, 10.394], [4.619, 4.437, 12.144], [6.14, 1.765, 12.1], [3.089, 1.768, 12.098], [7.692, 4.457, 12.098], [4.608, 0.887, 13.437], [0.002, -0.001, 14.762], [4.621, 2.654, 14.789], [3.081, -0.001, 14.785], [1.546, 2.662, 14.747], [4.617, 4.435, 17.438], [6.173, 1.761, 17.398], [3.077, 1.762, 17.403], [7.698, 4.426, 17.351]]}, "structure_relaxed_in_r2scan": {"lattice_angstrom": [[6.153, 0.0, 0.0], [3.077, 5.329, 0.0], [3.054, 1.752, 32.798]], "species": ["Hf", "Hf", "Hf", "Hf", "C", "C", "Hf", "Hf", "Si", "Hf", "Si", "Si", "Si", "C", "C", "C", "C", "Si", "Si", "Si", "Si", "Si", "C", "C", "C", "C", "Si", "Si", "Si", "Si", "C", "C", "C", "C", "Si", "Si", "Si", "Si", "C", "C", "C", "C", "Si", "Si", "Si", "Si", "C", "C", "C", "C", "Si", "Si", "Si", "Si", "C", "C", "C", "C", "Si", "Si", "Si", "Si", "C", "C", "C", "C", "Si", "Si", "Si", "Si", "C", "C", "C", "C", "Hf", "Hf", "Hf", "Hf", "C", "Hf", "Hf", "Hf", "Hf", "Hf", "Hf", "Hf", "Hf"], "cartesian_positions_angstrom": [[3.138, 1.812, -12.867], [7.779, 4.489, -12.79], [6.219, 1.822, -12.712], [4.693, 4.473, -12.719], [1.697, 0.977, -11.432], [6.28, 3.623, -11.414], [3.075, 0.019, -10.006], [1.553, 2.649, -10.004], [0.2, 0.106, -10.498], [4.663, 2.691, -10.017], [4.636, 0.889, -7.898], [3.085, 3.571, -7.898], [1.507, 0.868, -7.884], [4.621, 2.67, -7.247], [3.077, 0.005, -7.255], [1.543, 2.66, -7.254], [9.223, 5.325, -7.216], [6.157, 3.554, -7.858], [-0.003, -0.002, -5.345], [1.54, 2.663, -5.357], [6.153, 5.331, -5.357], [4.617, 2.666, -5.352], [4.612, 0.89, -4.718], [6.156, 3.554, -4.721], [1.539, 0.888, -4.718], [3.077, 3.549, -4.718], [4.615, 0.888, -2.831], [6.153, 3.553, -2.831], [1.538, 0.888, -2.831], [3.077, 3.553, -2.831], [3.077, 1.776, -2.204], [4.615, 4.441, -2.204], [6.153, 1.776, -2.204], [7.692, 4.441, -2.204], [3.077, 1.776, -0.317], [4.615, 4.441, -0.317], [6.153, 1.776, -0.317], [7.692, 4.441, -0.317], [0.0, 0.0, 0.307], [1.538, 2.664, 0.307], [6.153, 5.329, 0.307], [4.615, 2.664, 0.307], [0.0, 0.0, 2.2], [1.538, 2.664, 2.2], [6.153, 5.329, 2.2], [4.615, 2.664, 2.2], [3.077, 1.776, 2.831], [4.615, 4.441, 2.831], [6.153, 1.776, 2.831], [7.692, 4.441, 2.831], [3.076, 1.776, 4.718], [4.615, 4.44, 4.718], [6.153, 1.776, 4.717], [7.691, 4.44, 4.718], [4.614, 0.888, 5.347], [6.153, 3.552, 5.347], [1.538, 0.888, 5.347], [3.076, 3.552, 5.347], [4.614, 0.887, 7.233], [3.075, 3.551, 7.234], [6.153, 3.551, 7.234], [1.538, 0.888, 7.234], [3.076, -0.001, 7.856], [4.614, 2.663, 7.857], [6.152, -0.001, 7.856], [1.538, 2.664, 7.857], [3.076, -0.001, 9.746], [9.227, 5.328, 9.746], [4.614, 2.662, 9.746], [1.537, 2.663, 9.749], [1.537, 0.888, 10.387], [6.153, 3.551, 10.387], [4.613, 0.886, 10.398], [3.074, 3.551, 10.388], [4.613, 4.439, 12.08], [6.145, 1.771, 12.126], [3.084, 1.772, 12.127], [7.691, 4.447, 12.126], [4.614, 0.886, 13.485], [0.01, -0.011, 14.758], [4.616, 2.672, 14.766], [3.062, -0.014, 14.754], [1.541, 2.659, 14.842], [4.624, 4.445, 17.434], [6.163, 1.763, 17.404], [3.093, 1.773, 17.363], [7.707, 4.449, 17.353]]}}], "notes_on_the_results": {"notes": ["a negative interface energy may mean that the two crystals gain by reacting, or may come from where a free chemical potential was put in its range. The barrier is that of the arrangements found, and another search could give a different one", "the search could add or remove atoms at the chemical potentials given, as if from a reservoir, and the interface energy includes what that gained; had the two crystals been their only source, with pure elements left over, the same cells would give −0.66 J/m², or less if those elements reacted in turn"]}, "run_times": ["structure search with the learned potential PET-MAD, 3 runs (66 to 168 atoms): 328 to 997 s each on 16 vCPUs (AMD EPYC).", "r²SCAN relaxation in our DFT code (87 atoms): 151 s on 16 vCPUs (AMD EPYC).", "r²SCAN single point in our DFT code (87 atoms): 287 s on 16 vCPUs (AMD EPYC)."]}